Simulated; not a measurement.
{"formula": "MoSeS", "space_group": "P-3m1", "property": "point defect", "of": {"defect": "S on Mo's site"}, "method": {"name": "HSE06 supercell at one k-point, with the atoms held where r²SCAN+rVV10 left them after a search in PBEsol, and corrected for its size", "program": "VASP 6.6.1, with our DFT code for the band gap and the permittivities, and pydefect 0.10.1 for the correction", "known_error": "This sort of defect wasn't checked systematically, but donors' levels deeper than 0.1 eV were 0.3 eV from measured ones on average, and anion vacancies' 0.5 eV."}, "notes": ["Charges from +2 to −2 were calculated, in a supercell of 54 atoms whose images lie 9.7 Å apart. There, at one mean-value k-point, away from Γ, VASP relaxed 20 defect structures with PBEsol, and then, with r²SCAN+rVV10, the best at each charge that the defect held. A relaxation stops, often at its first step in the second functional, once it is predicted to gain under 4 meV more in the first or 8 meV in the second, and that gain is counted. One that runs out of steps may have up to 50 meV left. The size correction (after Kumagai and Oba) uses a static permittivity of 6.1 to 15.8 by axis.", "Only the nearest neighbours are listed, so longer bonds may be left out."], "caution": "The crystal's structure or ground state is in some doubt; see the notes after the results.", "values": {"host_band_gap_eV": 1.29, "stable_charges": [0, -1], "transition_levels": [{"charges": "0/-1", "above_valence_band_eV": 0.72, "below_conduction_band_eV": 0.58}]}, "structure": {"cell": {"a": 3.241, "c": 12.871}, "sites": [["Mo", "2c", 0, 0, 0.2375], ["Se", "2d", "1/3", "2/3", 0.3688], ["S", "2d", "1/3", "2/3", 0.1193]], "relaxed_in": "r²SCAN+rVV10", "starting_structure": "a calculated one from the Materials Project"}, "ground_state": {"method": "r²SCAN+rVV10", "program": "our DFT code", "energy_above_hull_meV_per_atom": 16, "magnetic_order": "none"}, "notes_on_the_results": {"notes": ["VASP then ran HSE06 on four of the defect's structures and on the perfect cell, with the atoms held. Those are the states that were stable in r²SCAN or might become so, and the hybrid hasn't tested any other charge. The valence-band top is the perfect cell's highest level, moved by r²SCAN's step from its k-point to the true top, and the gap of 1.3 eV is HSE06's by our DFT code.", "As the Fermi level rises through the gap, the defect's charge goes from 0 to −1. (0/−1) lies 0.72 eV above the valence-band top and 0.58 eV below the conduction-band bottom. No positive state was found to be stable in the gap (though the crossing (+1/0) lies only 0.12 eV inside the valence band).", "Counting from the valence-band top, the study from r²SCAN+rVV10's energies, in the same gap, has (0/−1) at 0.68 eV; (−1/−2) at 1.20 eV.", "At a charge of 0, it has 2 S at 2.28 Å, 2 Se at 2.44 Å and 2 Mo at 2.61 Å, where Mo had 3 S at 2.41 Å and 3 Se at 2.52 Å (of which 1 Se is now 3.48 Å away and 1 S is now 2.87 Å away), and lies 0.9 Å off the site. At a charge of −1, with one unpaired electron and 64% of the atoms' spin on two Mo, it has 2 S at 2.28 Å, 2 Se at 2.46 Å and 2 Mo at 2.62 Å, where Mo had 3 S at 2.41 Å and 3 Se at 2.52 Å (of which 1 Se is now 3.37 Å away and 1 S is now 2.98 Å away), and lies 0.9 Å off the site.", "The remaining notes are on the crystal's structure and ground state.", "At its size, the gap in r²SCAN+rVV10 is typically 20 to 40% too narrow, by our tests, and can be under half the real one."]}, "run_times": {"this_property": ["Our DFT code, r²SCAN single point, 2 runs (6 atoms): 4 s (98 k-points) and 16 s (432 k-points) on 4 vCPUs.", "Our DFT code, r²SCAN single point with band energies, 4 runs (6 atoms, 225 k-points): from 3 s (bands at 21 k-points) to 8 s (bands at 31 k-points) on 4 vCPUs, summing to 25 s.", "Our DFT code, HSE06 single point with band energies (6 atoms, 225 k-points, bands at 3 k-points): 1.7 min on 16 vCPUs (Intel Xeon).", "Our DFT code, HSE06 single point (6 atoms, 225 k-points): 18 s on 16 vCPUs (AMD EPYC).", "Our DFT code, r²SCAN DFPT Γ-point phonons, permittivity and Born charges with their ground state (6 atoms, 225 k-points, further k-points of its own for the field's response): 49 s on 4 vCPUs (Intel Xeon 6975P-C).", "pydefect, finite-size charge corrections, 22 runs: 2 to 4 s each on 4 vCPUs, summing to 49 s.", "Its runs, timed or not, include those on the perfect crystal, and the semilocal search for the defect's structures."]}}